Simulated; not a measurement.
{"formula": "SnGe2Te3", "space_group": "Immm", "property": "orbital make-up of the electronic states", "method": {"name": "r²SCAN+rVV10, with Löwdin's projections of the states", "program": "our DFT code", "known_error": "In our tests on 61 crystals, our DFT code and VASP agreed within 0.05 eV on a centre and 1 point on a share nine times in ten, but another choice of orbitals often changes a share by 10 to 60% of itself, and typically moves a centre by 0.1 eV, or by 0.3 for an early metal's d and 0.7 for a metal's p."}, "notes": ["Our DFT code projects the states on free atoms' orbitals, made orthogonal by Löwdin's method, and our own script averages over energy, so counts and shares are approximate.", "A shell's centre is the mean energy of the middle 80% of its filled states, over all its element's atoms, and its marks are the means around their 10% and 90% points. Its count includes its share of the bonds, so a formally empty shell has one too.", "Energies are from the Fermi level, and states are counted down to −17 eV. A shell may have gaps between its marks, so its centre is a mean and needn't be a level. Weight in a distant band can pull a mark far out, and the centre too.", "Densities of states are of both spins, and are converged to about 5%, except beside narrow peaks and in dips. Those at the Fermi level are averaged over about 0.1 eV, so beside a steep edge they take in its tail.", "The rest of the states lies in shells that aren't named, such as most elements' outer s, or in no orbital, as between the atoms.", "These states are calculated without spin–orbit coupling, which would split Sn 5p and Te 5p."], "caution": "The crystal's structure or ground state is in some doubt; see the notes after the results.", "values": {"filled_shells": {"Sn 5s": {"electrons_per_atom": 1.8, "centre_eV": -6.66, "lower_mark_eV": -10.3, "upper_mark_eV": -1.2}, "Sn 5p": {"electrons_per_atom": 2.0, "centre_eV": null, "lower_mark_eV": null, "upper_mark_eV": -1.6}, "Ge 4s": {"electrons_per_atom": 1.9, "centre_eV": -7.89, "lower_mark_eV": -11.2, "upper_mark_eV": -1.9}, "Ge 4p": {"electrons_per_atom": 2.2, "centre_eV": null, "lower_mark_eV": null, "upper_mark_eV": -1.7}, "Te 5s": {"electrons_per_atom": 1.8, "centre_eV": -11.81, "lower_mark_eV": -13.1, "upper_mark_eV": -7.1}, "Te 5p": {"electrons_per_atom": 4.2, "centre_eV": -3.4, "lower_mark_eV": -7.3, "upper_mark_eV": -1.3}}, "states_at_the_fermi_level_per_eV_per_atom": 0.006, "mean_states_per_eV_per_atom_in_ranges_from_the_fermi_level": {"−1.5 to 0 eV": 0.32, "−0.3 to 0 eV": 0.005, "0 to 0.3 eV": 0.095, "0 to 1.5 eV": 0.51}, "shares_at_the_fermi_level_percent": {"Ge 4p": 68, "Sn 5p": 16, "Te 5p": 7, "Te 5s": 2, "Sn 5s": 2, "Ge 4s": 1, "the rest": 3}, "states_at_the_fermi_level_per_eV_per_atom_of_its_element": {"Sn 5s": 0.001, "Sn 5p": 0.006, "Ge 4s": 0.0, "Ge 4p": 0.012, "Te 5s": 0.0, "Te 5p": 0.001}}, "structure": {"cell": {"a": 4.287, "b": 6.089, "c": 12.898}, "sites": [["Sn", "2a", 0, 0, 0], ["Ge", "4i", 0, 0, 0.3347], ["Te", "2d", 0.5, 0, 0.5], ["Te", "4j", 0.5, 0, 0.1762]], "relaxed_in": "r²SCAN+rVV10", "starting_structure": "a calculated one from the Alexandria database"}, "ground_state": {"method": "r²SCAN+rVV10", "program": "our DFT code", "energy_above_hull_meV_per_atom": 47, "magnetic_order": "none"}, "notes_on_the_results": {"notes": ["Part of Sn 5p lies far down, among the s bands, which pull its lower mark down to −11.8 eV, and can pull its centre too, which comes out at −4.48 eV, so neither is given as a value.", "Part of Ge 4p lies far down, among the s bands, which pull its lower mark down to −10.7 eV, and can pull its centre too, which comes out at −4.21 eV, so neither is given as a value.", "Within 1.5 eV of the Fermi level the density of states, per eV and atom and averaged over about 0.1 eV, is highest (0.74) at +0.70 eV. Within 1.5 eV of the Fermi level it is lowest (0.002) at −0.05 eV.", "The remaining notes are on the crystal's structure and ground state.", "Another structure of this formula, one from OQMD in space group P-3m1, lies 7 meV per atom below the crystal.", "The ground state's bands, in r²SCAN+rVV10, touch or overlap only slightly, and that functional can close a real gap."]}, "run_times": {"this_property": ["Our DFT code, r²SCAN+rVV10 single point with density of states (6 atoms, 7×7×7 k-mesh, 16×16×16 k-mesh for the density of states): 30 s on 16 vCPUs (AMD EPYC)."]}}